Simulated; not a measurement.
{"what": "the O 1s XPS line, atom by atom", "series": ["the O 1s line in this stack, by the atom's bonds and depth, with typical atoms of the commonest and the most unlike bondings", "the core lines of monoclinic HfO₂(010) between electrodes, by the electrode", "the O 1s line of O in each bonding at an interface, from that of the monoclinic HfO₂(010) there, by the stack"], "stack": "monoclinic HfO₂(010) between Pt(111) electrodes", "model": "The clean cell has 248 atoms and an area of 107 Å², with sides of 11.0 and 10.2 Å. It repeats the electrode and the oxide with no vacuum, so it's a shorted capacitor with two interfaces, whose outer planes of metal are 21.2 Å apart. The electrode is 5 atomic planes of fcc Pt(111). It's strained by +2.0% and −2.7% in the plane, to fit the oxide, which has r²SCAN's lattice. The oxide has its exact formula, with no further oxygen for the electrode. From interface 1 to 2, its planes of 8 cations have 8, 16, 16, 16, 16, 16, 16 and 8 O atoms before, between and after them. The learned potential PET-MAD annealed its faces from 2200 K, with springs that kept the electrode whole and the layers from mixing. r²SCAN took the lowest of 3 such stacks, tried 28 local disturbances on it (none of the last round lowered it by over 0.06 eV), and relaxed its atoms and period. It is one model, and a real interface has many structures.", "method": "XPS binding energies by ΔSCF in VASP 6.6.1, with plane waves to 420 eV and PAW potentials, in the meta-GGA r²SCAN, the meta-GGA LAK and the GGA PBEsol, each self-consistent. A binding energy is the total energy with one core electron taken from one atom, less the ground state's, with the atoms held. The valence electrons relax about the hole. The hole is spherical and has no spin, and the other core electrons are frozen, so there are no multiplets, spin–orbit splittings, satellites or widths. The structures were relaxed beforehand in our DFT code's r²SCAN. The runs have the one k-point (¼, ¼, 0), 0.2 eV of Gaussian smearing and no spin. The electron goes to the Fermi level, so the cell stays neutral. The hole's periodic images are removed by this study's own model of a Gaussian charge between grounded plates, with the oxide's calculated optical permittivity. The metal's electrons screen the hole, partly on its own atom, whose gain is counted in the bands within about 1 eV of the Fermi level. Holes are made only in the metal and within about 5.5 Å of it, since in so small a cell a further one and its images can pull the oxide's conduction band down to the Fermi level. The PAW files are Hf_sv_GW, O and Pt_sv_GW. Where mixing didn't settle, a run went on by direct minimisation, and any error from FEXCP is that first try's.", "known_errors": "Against measurements, this study's HSE06 values (r²SCAN's at metals) were off on average by 0.32 eV (28.4%) in 55 shifts of atoms at interfaces or defects (with the right sign in 50 of the 51 of 0.3 eV or more), 0.33 eV (12.1%) in 16 shifts between layers (with the right sign in 16 of the 16 of 0.3 eV or more) and 0.42 eV (42% of a typical shift of 1 eV) in 38 lines counted from another element's or from a metal's Fermi level. Our marks are 25% with nine right signs in ten for each of the first two groups, and 0.5 eV for the third. By those, the first misses. Without GeO₂'s values, whose miss led us to change Ge's PAW file, the first group was 0.29 eV (26.6%) off, and the first misses. 49 more measured values have no calculated one. A measured peak's assignment to a bonding is itself often inferred, and some were measured on another shell, as Ga's and Ge's 3d. Of the shifts in the first two groups, O's 12 were 0.50 eV (32.1%) off. As a test of the frozen core, HSE06's shifts between gas molecules were set against all-electron ΔSCF in PySCF: O 1s was, on average over 15 shifts, 0.02 eV (1%) off. The oxide's binding energies include this model's interface dipole, and are probably too high: against 18 measurements, such stacks' barriers for electrons in our DFT code's HSE06 were 0.8 eV off on average (25%) with oxidised interfaces and 1.3 eV (42%) with stoichiometric ones, mostly too low. In r²SCAN, in two stacks on Ru, a 4 × 4 mesh of k-points lowered the metal's line by 0.12 to 0.13 eV, which can be most of a metal atom's shift, and six of the oxide's by up to 0.06 eV (6% of a shift of 1 eV). In four stacks, twice the area moved eight of the oxide's lines by −0.07 to +0.12 eV. It raised most those whose hole draws part of an electron into the oxide, as happens where the barrier is low. ", "conventions": "A shift is positive where the binding energy is higher, and counts from a layer's mean line in the clean stack: O 1s from that of the monoclinic HfO₂(010). A mean line is that of the layer's regular inner atoms, with their mean initial state and the mean screening of up to three of them. In the oxide they are those 3 to 5.5 Å from the metal, which screens them more than it would a thick film, and so unevenly that this zero is uncertain by a few tenths of an eV. A shift's initial-state part is that of the core's Kohn–Sham level in the ground state, and its final-state part is the rest, which comes from how the hole is screened. Each binding energy is calculated as a difference from the same line in a gas, and put on an absolute scale by the measured O 1s at 539.9 eV in H₂O (as given in Huang, J. Chem. Theory Comput., 20, 7990, 2024). A shift uses no measured value. Bader charges are our DFT code's, in r²SCAN, without the hole. Atoms keep their numbers in the clean stack. A depth counts from the plane that divides two layers, which an interface's own atoms can lie on either side of.", "mean_lines": [{"line": "O 1s", "layer": "monoclinic HfO₂(010)", "inner_atoms": 32, "of_which_a_hole_counts_in_the_mean": 3, "shift_eV": "the zero", "O 1s binding energy from the Fermi level, eV": {"r²SCAN": 530.21, "LAK": 530.18, "PBEsol": 530.38}, "standard_deviation_of_their_initial_state_shifts_in_PBEsol_eV": 0.23, "part of the line that is screening by the other layers, in the continuum model, eV": -0.31}], "atoms_with_a_hole": [{"atom": "O100", "place": "3.8 Å into the monoclinic HfO₂(010) from the electrode's outer plane at interface 1", "bonds_angstrom": {"Hf92": 2.041, "Hf114": 2.047, "Hf96": 2.085}, "bond_angles_degrees": [105, 106, 149], "bader_charge": -1.32, "O 1s shift, eV": {"r²SCAN": -0.31, "LAK": -0.31, "PBEsol": -0.29}, "parts_of_PBEsol's_shift_eV": {"initial_state": -0.28, "final_state": -0.01}, "O 1s binding energy from the Fermi level, eV": {"r²SCAN": 529.9, "LAK": 529.87, "PBEsol": 530.09}, "its_gain_of_electrons_with_the_hole_in_r²SCAN": 0.0}, {"atom": "O101", "place": "4.2 Å into the monoclinic HfO₂(010) from the electrode's outer plane at interface 1", "bonds_angstrom": {"Hf117": 2.133, "Hf114": 2.145, "Hf91": 2.176, "Hf93": 2.313}, "bader_charge": -1.35, "O 1s shift, eV": {"r²SCAN": -0.03, "LAK": -0.05, "PBEsol": 0.0}, "parts_of_PBEsol's_shift_eV": {"initial_state": 0.02, "final_state": -0.02}, "O 1s binding energy from the Fermi level, eV": {"r²SCAN": 530.18, "LAK": 530.13, "PBEsol": 530.38}, "its_gain_of_electrons_with_the_hole_in_r²SCAN": 0.0}, {"atom": "O228", "place": "4.1 Å into the monoclinic HfO₂(010) from the electrode's outer plane at interface 2", "bonds_angstrom": {"Hf240": 2.073, "Hf214": 2.126, "Hf211": 2.265, "Hf233": 2.331}, "bader_charge": -1.39, "O 1s shift, eV": {"r²SCAN": 0.29, "LAK": 0.29, "PBEsol": 0.27}, "parts_of_PBEsol's_shift_eV": {"initial_state": 0.25, "final_state": 0.02}, "O 1s binding energy from the Fermi level, eV": {"r²SCAN": 530.5, "LAK": 530.47, "PBEsol": 530.65}, "its_gain_of_electrons_with_the_hole_in_r²SCAN": 0.0}, {"atom": "O244", "place": "2.0 Å into the monoclinic HfO₂(010) from the electrode's outer plane at interface 2", "bonds_angstrom": {"Hf236": 2.001, "Hf237": 2.055, "Pt7": 2.066}, "bond_angles_degrees": [110, 114, 122], "bader_charge": -1.2, "O 1s shift, eV": {"r²SCAN": -0.41, "LAK": -0.45, "PBEsol": -0.35}, "parts_of_PBEsol's_shift_eV": {"initial_state": 0.35, "final_state": -0.7}, "O 1s binding energy from the Fermi level, eV": {"r²SCAN": 529.81, "LAK": 529.73, "PBEsol": 530.02}, "its_gain_of_electrons_with_the_hole_in_r²SCAN": 0.0}], "agreement_of_the_functionals_on_those_shifts": {"margin": 0.1, "all methods": {"on_each_atom's_sign": {"agree": 3, "disagree": 0, "too_close_to_tell": 1}, "on_each_pair's_order": {"agree": 5, "disagree": 0, "too_close_to_tell": 1}}, "LAK against r²SCAN": {"on_each_atom's_sign": {"agree": 3, "disagree": 0, "too_close_to_tell": 1}, "on_each_pair's_order": {"agree": 5, "disagree": 0, "too_close_to_tell": 1}, "mean_difference": -0.015, "mean_absolute_difference_as_percent_of_the_mean_size": 5.8, "mean_absolute_difference_in_changes_between_atoms_as_percent_of_their_mean_size": 5.9}, "PBEsol against r²SCAN": {"on_each_atom's_sign": {"agree": 3, "disagree": 0, "too_close_to_tell": 1}, "on_each_pair's_order": {"agree": 5, "disagree": 0, "too_close_to_tell": 1}, "mean_difference": 0.0225, "mean_absolute_difference_as_percent_of_the_mean_size": 12.5, "mean_absolute_difference_in_changes_between_atoms_as_percent_of_their_mean_size": 10.5}}, "PBEsol's initial-state shifts of all the O atoms, with no hole": [{"layer": "monoclinic HfO₂(010)", "bonded_to": "three Hf", "atoms": 49, "mean_eV": -0.23, "range_eV": [-0.44, 0.21]}, {"layer": "monoclinic HfO₂(010)", "bonded_to": "four Hf", "atoms": 47, "mean_eV": 0.23, "range_eV": [0.02, 0.45]}, {"layer": "monoclinic HfO₂(010)", "bonded_to": "three Hf and one Pt", "atoms": 4, "mean_eV": 0.49, "range_eV": [0.33, 0.59]}, {"layer": "monoclinic HfO₂(010)", "bonded_to": "two Hf and one Pt", "atoms": 12, "mean_eV": 0.2, "range_eV": [0.08, 0.35]}], "median minutes for one hole on 32 CPUs, with each functional starting from the last one's orbitals": {"PBEsol": 31.5, "r²SCAN": 20.9, "LAK": 26.1}, "run_times": ["single points of the ground state in VASP, in PBEsol, then r²SCAN, then LAK (248 atoms): 4,120 s on 32 vCPUs (AMD EPYC).", "single points with a core hole in VASP, in PBEsol, then r²SCAN, then LAK, 4 runs (248 atoms): 3,272 to 5,002 s each on 32 vCPUs (AMD EPYC)."]}